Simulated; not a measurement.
{"reaction": "TaF4(NEt2) → TaF4 + NEt2", "what": "Loss of NEt2 from (diethylamido)tetrafluorotantalum as a radical, in the gas", "ligands": {"NEt2": "diethylamido"}, "about": "Each species is calculated as one uncharged molecule in vacuum, in its lowest form found, whatever its form in a real solid, liquid or vapour. Molecules are chosen to fill series, and some have never been made.", "series": ["Loss of X from TaF4X as a radical, in the gas", "Loss of NEt2 from Ta(NEt2)Z4 as a radical, in the gas"], "method": {"program": "The DFT code, in Gaussian basis sets, with all electrons and scalar relativity (X2C).", "structures": "Shapes, conformers and spins were searched with the learned potential OrbMol-v2. The lowest few of each spin were then relaxed in PBE0-D3(BJ), which also gave the harmonic vibrations. That used x2c-TZVPPall on C and H, and the energies' basis on other atoms.", "energies": "Single points on those structures, each with a search for lower electronic states, in x2c-TZVPPall (quadruple zeta from K on) with added diffuse functions, and with no counterpoise correction. Open shells are unrestricted, and so is a singlet where that lowers it. Each species has the spin that is lowest in ωB97M-V, which is the main method. ωB97M(2) is a double hybrid. Its second-order term can fail badly for a partly filled d shell, above all in the first row.", "CCSD(T)": "On restricted Hartree–Fock orbitals, in x2c-TZVPPall, plus MP2's change on going to x2c-QZVPPall with added diffuse functions. Hf to Hg instead have cc-pwCVTZ-PP and cc-pwCVQZ-PP, with core potentials. The valence is correlated, with any shells just under it, and the rest is frozen. It isn't extrapolated to a complete basis.", "thermal_terms": "An ideal gas at 1 bar, of rigid rotors with PBE0-D3(BJ)'s unscaled harmonic vibrations. The entropy of modes under about 100 cm⁻¹ is damped by Grimme's formula. Only one conformer counts, so entropies and free energies of floppy molecules are rough. All the methods share these terms, and the spin–orbit shift.", "charges_and_bond_orders": "Intrinsic charges and spin populations come from the DFT code's own form of intrinsic atomic orbitals, and bond orders are Wiberg–Mayer indices in similar orbitals.", "spin_orbit_coupling": "Its shift is that of self-consistent two-component PBE0, in a triple-zeta basis with spin–orbit core potentials on heavy atoms. A light degenerate radical has its first-order lowering instead, and a free F, Cl or Br atom has its hydride's shift plus that lowering (an atom's from the DFT code's built-in PBE atom)."}, "check_against_measurements": "This reaction counts as unchecked, as the check had too few cases like it. On 30 measured transition metals' bond enthalpies (nearly all to F, Cl or methyl, and none of them to Zr or Hf), ωB97M-V is off by a mean of 18 kJ/mol (4.8%), and passes the marks that were set beforehand.", "check_of_the_search": "Of 139 random reactions that were searched again, with 2.5 times the effort and other random starts, 0 of 263 species and 2 of 32 saddles came out over 4 kJ/mol lower. The largest fall in a barrier was 41 kJ/mol (13%). The reaction enthalpies moved by a mean of 0.1 kJ/mol (0.04%). That leaves out 1 whose repeat hadn't ended.", "products_less_reactants": {"enthalpy_at_298_K_kJ_per_mol": {"ωB97M-V": 352.1, "PBE0-D3(BJ)": 344.7, "r²SCAN-D4": 341.7, "ωB97M(2)": 368.5, "CCSD(T)": 369.5}, "agreement": "The 5 values agree on its sign. They span 28 kJ/mol, or 8% of ωB97M-V's.", "its_parts_kJ_per_mol": {"ωB97M-V electronic energy": 366.1, "spin–orbit shift": -0.8, "PBE0-D3(BJ) zero-point energy": -14.5, "heating to 298 K": 1.3}, "PBE0-D3(BJ)_entropy_at_298_K_J_per_mol_K": 190, "ωB97M-V_Gibbs_energy_at_1_bar_kJ_per_mol": {"298 K": 295, "500 K": 255, "700 K": 215}, "D3(BJ)_dispersion's_part_of_PBE0's_value_kJ_per_mol": 18.5}, "the_broken_bond_in_PBE0-D3(BJ)": {"ligand": "NEt2", "distances_Å": {"Ta–N": 1.915}, "bond_order": 1.17, "relaxed_force_constant_N_per_m": 409, "ligand's_intrinsic_charge_e": -0.11, "ligand's_Bader_charge_e": -0.35, "electronic_energy_to_part_the_unrelaxed_fragments_kJ_per_mol": 438, "their_relaxation_afterwards_kJ_per_mol": {"the rest": -61, "the ligand": -19}}, "ceilings_on_the_rate": {"method": "A rough ceiling, as no path was searched: the equilibrium constant, times the rate at which the two products would rejoin if every collision of hard spheres 5 Å across did so, and at most kT/h. A barrier to rejoining, a change of spin or the need to line up makes the real rate lower, perhaps by powers of ten. It's the forward rate alone, in the high-pressure limit, so a small molecule at a reactor's pressure can be far slower, and a surface far faster. The rates aren't checked against measurements, and an error of 10 kJ/mol changes one 8-fold at 300 °C. The methods share their entropies, whose error can be tenfold too, and isn't in the spread.", "200 °C": {"log10_of_the_rate_per_s": {"ωB97M-V": -19.0, "PBE0-D3(BJ)": -18.2, "r²SCAN-D4": -17.9, "ωB97M(2)": -20.8, "CCSD(T)": -21.0}, "spread_across_methods_in_powers_of_ten": 3.1, "in_ωB97M-V": {"set_by": "the products' parting", "ΔH_kJ_per_mol": 350, "log10_of_the_prefactor_of_exp(−ΔH/RT)_per_s": 19.6}}, "300 °C": {"log10_of_the_rate_per_s": {"ωB97M-V": -12.2, "PBE0-D3(BJ)": -11.6, "r²SCAN-D4": -11.3, "ωB97M(2)": -13.7, "CCSD(T)": -13.8}, "spread_across_methods_in_powers_of_ten": 2.5, "in_ωB97M-V": {"set_by": "the products' parting", "ΔH_kJ_per_mol": 349, "log10_of_the_prefactor_of_exp(−ΔH/RT)_per_s": 19.6}}, "400 °C": {"log10_of_the_rate_per_s": {"ωB97M-V": -7.5, "PBE0-D3(BJ)": -6.9, "r²SCAN-D4": -6.7, "ωB97M(2)": -8.7, "CCSD(T)": -8.8}, "spread_across_methods_in_powers_of_ten": 2.2, "in_ωB97M-V": {"set_by": "the products' parting", "ΔH_kJ_per_mol": 348, "log10_of_the_prefactor_of_exp(−ΔH/RT)_per_s": 19.5}}}, "species": [{"species": "TaF4(NEt2)", "name": "(diethylamido)tetrafluorotantalum", "formula": "C4H10F4NTa", "spin": "singlet", "starts_relaxed": {"by the learned potential": 32, "by DFT, until clearly higher": 3}, "in_PBE0-D3(BJ)": {"bonds_to_the_centre": [{"ligand": "F", "count": 2, "distances_Å": {"Ta–F": 1.889}, "bond_order": 0.76, "relaxed_force_constant_N_per_m": 398, "ligand's_intrinsic_charge_e": -0.5}, {"ligand": "F", "count": 2, "distances_Å": {"Ta–F": 1.87}, "bond_order": 0.79, "relaxed_force_constant_N_per_m": 418, "ligand's_intrinsic_charge_e": -0.48}, {"ligand": "NEt2", "count": 1, "distances_Å": {"Ta–N": 1.915}, "bond_order": 1.17, "relaxed_force_constant_N_per_m": 409, "ligand's_intrinsic_charge_e": -0.11}], "angles_degrees": {"F–Ta–F": [86, 89, 136, 167], "F–Ta–N": [97, 112]}, "centre's_charge_e": {"intrinsic": 2.08, "Bader": 3.1}, "dipole_moment_D": 4.49, "highest_filled_level_eV": -7.84, "orbital_gap_eV": 6.08, "zero_point_energy_kJ_per_mol": 388.7, "entropy_at_298_K_J_per_mol_K": 487, "strongest_harmonic_infrared_bands_[cm⁻¹,km/mol]": [[632, 232], [668, 181], [693, 107], [1041, 62], [1179, 59]], "atoms_Å": "Ta 0.000 0.000 0.000; F -0.222 1.801 -0.523; F 1.578 0.493 0.873; F -0.479 -0.445 -1.752; F 0.558 -1.786 0.254; C -2.197 -2.165 2.319; C -1.457 -0.846 2.433; N -1.494 -0.066 1.196; C -2.734 0.661 0.922; C -2.854 1.942 1.726; H -1.742 -2.791 1.551; H -2.155 -2.700 3.269; H -3.248 -2.017 2.067; H -1.868 -0.234 3.240; H -0.413 -1.035 2.697; H -2.776 0.894 -0.145; H -3.578 -0.007 1.120; H -3.800 2.438 1.500; H -2.828 1.748 2.799; H -2.040 2.624 1.477"}}, {"species": "TaF4", "name": "tantalum tetrafluoride", "formula": "F4Ta", "spin": "doublet", "⟨S²⟩_in_ωB97M-V": 0.751, "starts_relaxed": {"by the learned potential": 16, "by DFT, until clearly higher": 5}, "in_PBE0-D3(BJ)": {"bonds_to_the_centre": [{"ligand": "F", "count": 4, "distances_Å": {"Ta–F": 1.857}, "bond_order": 0.85, "relaxed_force_constant_N_per_m": 473, "ligand's_intrinsic_charge_e": -0.47}], "angles_degrees": {"F–Ta–F": [97, 140]}, "centre's_charge_e": {"intrinsic": 1.87, "Bader": 2.7}, "centre's_intrinsic_spin_population": 0.96, "dipole_moment_D": 0.0, "highest_filled_level_eV": -6.6, "orbital_gap_eV": 3.92, "zero_point_energy_kJ_per_mol": 21.7, "entropy_at_298_K_J_per_mol_K": 340, "strongest_harmonic_infrared_bands_[cm⁻¹,km/mol]": [[161, 44], [672, 56], [682, 401]], "atoms_Å": "Ta 0.000 0.000 0.000; F 0.083 1.720 -0.693; F -1.391 0.309 1.191; F 1.829 -0.321 0.011; F -0.521 -1.708 -0.510"}}, {"species": "NEt2", "name": "diethylaminyl radical", "formula": "C4H10N", "smiles": "CC[N]CC", "spin": "doublet", "⟨S²⟩_in_ωB97M-V": 0.754}], "run_times": ["search over shapes, conformers and spins, with the learned potential OrbMol-v2, 3 runs (5 to 20 atoms): 16 to 91 s each on 4 vCPUs (AMD EPYC, Intel Xeon).", "PBE0-D3(BJ) relaxations and vibrations, in the DFT code (20 atoms): 793 s on 8 vCPUs (AMD EPYC).", "single points in four functionals, with PBE0's charges and bond orders, in the DFT code (20 atoms): 187 s on 8 vCPUs (AMD EPYC).", "PBE0-D3(BJ) relaxations and vibrations, in the DFT code, 2 runs (5 to 15 atoms): 48 to 732 s each on 4 vCPUs (AMD EPYC).", "single points in four functionals, with PBE0's charges and bond orders, in the DFT code, 2 runs (5 to 15 atoms): 60 to 64 s each on 4 vCPUs (AMD EPYC).", "PBE0 single points without and with spin–orbit coupling, in the DFT code (20 atoms): 21 s on 8 vCPUs (AMD EPYC).", "CCSD(T) in a triple-zeta basis, and MP2 in a quadruple-zeta one, in the DFT code (20 atoms): 28 s on one H200.", "PBE0 single points without and with spin–orbit coupling, in the DFT code, 2 runs (5 to 15 atoms): 18 to 57 s each on 4 vCPUs (AMD EPYC).", "CCSD(T) in a triple-zeta basis, and MP2 in a quadruple-zeta one, in the DFT code (5 atoms): 168 s on 8 vCPUs (AMD EPYC).", "CCSD(T) in a triple-zeta basis, and MP2 in a quadruple-zeta one, in the DFT code (15 atoms): 129 s on 16 vCPUs (AMD EPYC).", "PBE0-D3(BJ) single points of the two unrelaxed fragments, in the DFT code (5 atoms): 14 s on 8 vCPUs (AMD EPYC)."]}